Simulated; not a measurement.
{"formula": "Sr5Ga6O14", "space_group": "P2_1/c", "property": "Seebeck coefficient against doping and temperature", "of": {"carriers": "electrons"}, "method": {"name": "Boltzmann equation at a constant relaxation time, on HSE06's bands with spin–orbit coupling, as our own script fitted them to its levels and r²SCAN's", "program": "The DFT code and BoltzTraP2 26.3.1", "known_error": "In our only tests with gaps over 1 eV in r²SCAN, on three oxides and TiCoSb, whose gaps reach 2.2 eV, it fell short of all 14 measured coefficients, typically by a third. Our checks add no k-points between the lines that a note describes, so a value can occasionally be off by several times what they show, above all where many bands cross near an edge, as in a supercell."}, "notes": ["Each mass is that of one parabolic band with as many electrons and the same conductivity or Seebeck coefficient.", "The values without an axis are for grains of all orientations side by side. In so low a symmetry the axes are the conductivity's principal ones, which are found anew at each doping and temperature.", "While one sign of carrier conducts, the coefficient depends on how the relaxation time changes with energy, and not on its length. The second set of values has scattering in proportion to the density of states, which in doped crystals missed measurements by more, nearly always falling short, and sometimes had the wrong sign.", "The highest power factor is sought among the dopings of 10¹⁷ to 10²¹ per cm³ that give the coefficient the carriers' own sign, and leave the Fermi level within 0.5 eV of the gap.", "Doping only moves the Fermi level in the static crystal's bands, which is crude at 10²¹ per cm³. Phonon drag and polarons are left out, and whether the crystal can be so doped or so heated isn't calculated.", "The remaining notes are on the crystal's structure and ground state.", "The measured crystal that matches it was made under high pressure, and may be only metastable at normal pressure.", "The gap in r²SCAN is typically 20 to 30% too narrow, by our tests."], "caution": "Some of these results are doubtful; see the notes after them.", "structure": {"cell": {"a": 8.156, "b": 8.191, "c": 10.894, "beta": 92.33}, "sites": [["Sr", "2a", 0, 0, 0], ["Sr", "4e", 0.1593, 0.09, 0.469], ["Sr", "4e", 0.4083, 0.7477, 0.0026], ["Ga", "4e", 0.1043, 0.7287, 0.7394], ["Ga", "4e", 0.2688, 0.0862, 0.753], ["Ga", "4e", 0.3867, 0.0598, 0.2122], ["O", "4e", 0.1015, 0.1816, 0.8377], ["O", "4e", 0.1058, 0.7208, 0.9056], ["O", "4e", 0.1633, 0.5774, 0.1618], ["O", "4e", 0.228, 0.5819, 0.6515], ["O", "4e", 0.3369, 0.2381, 0.6387], ["O", "4e", 0.4133, 0.0586, 0.3771], ["O", "4e", 0.4243, 0.0104, 0.8654]], "relaxed_in": "r²SCAN", "starting_structure": "a measured one from the Crystallography Open Database"}, "values": {"net_doping_per_cm3": [1e+18, 1e+19, 1e+20, 1e+21], "seebeck_coefficient_microvolt_per_K": {"300 K": [-365, -179, -52, null], "600 K": [-456, -262, -98, null], "900 K": [-509, -313, -136, null]}, "seebeck_coefficient_with_scattering_by_density_of_states_microvolt_per_K": {"300 K": [-320, -140, -32, null], "600 K": [-408, -216, -64, null], "900 K": [-459, -264, -95, null]}, "seebeck_coefficient_by_axis_microvolt_per_K": {"best conducting": {"300 K": [-366, -179, -53, null], "600 K": [-456, -262, -98, null], "900 K": [-510, -314, -137, null]}, "second": {"300 K": [-365, -179, -52, null], "600 K": [-456, -262, -98, null], "900 K": [-509, -313, -136, null]}, "third": {"300 K": [-365, -179, -52, null], "600 K": [-456, -262, -98, null], "900 K": [-509, -313, -136, null]}}, "conductivity_over_relaxation_time_1e18_per_ohm_m_s": {"300 K": [0.075, 0.74, 7.0, null], "600 K": [0.073, 0.72, 6.9, null], "900 K": [0.071, 0.7, 6.7, null]}, "conductivity_over_relaxation_time_by_axis_1e18_per_ohm_m_s": {"best conducting": {"300 K": [0.077, 0.76, 7.2, null], "600 K": [0.075, 0.74, 7.1, null], "900 K": [0.073, 0.72, 7.0, null]}, "second": {"300 K": [0.076, 0.76, 7.1, null], "600 K": [0.074, 0.73, 7.0, null], "900 K": [0.072, 0.71, 6.8, null]}, "third": {"300 K": [0.072, 0.71, 6.7, null], "600 K": [0.069, 0.69, 6.6, null], "900 K": [0.067, 0.67, 6.4, null]}}, "fermi_level_above_the_conduction_band_bottom_eV": {"300 K": [-0.04, 0.03, 0.2, null], "600 K": [-0.14, -0.01, 0.19, null], "900 K": [-0.26, -0.08, 0.17, null]}, "conductivity_mass_in_electron_masses": {"300 K": [0.38, 0.38, 0.4, null], "600 K": [0.39, 0.39, 0.41, null], "900 K": [0.4, 0.4, 0.42, null]}, "seebeck_mass_in_electron_masses": {"300 K": [0.37, 0.37, 0.38, null], "600 K": [0.37, 0.37, 0.38, null], "900 K": [0.38, 0.38, 0.38, null]}, "highest_power_factor_over_relaxation_time_1e10_W_per_m_K2_s": {"300 K": 2.5, "600 K": 7.0, "900 K": 13}, "doping_at_that_power_factor_per_cm3": {"300 K": 2e+19, "600 K": 6e+19, "900 K": 1e+20}, "seebeck_coefficient_at_that_power_factor_microvolt_per_K": {"300 K": -131, "600 K": -133, "900 K": -134}, "gap_of_these_bands_eV": 4.76}, "ground_state": {"method": "r²SCAN", "program": "dft", "energy_above_hull_meV_per_atom": 4, "magnetic_order": "none"}, "notes_on_the_results": {"notes": ["The bands are r²SCAN's, corrected by a fit to HSE06's own levels at 34 k-points. Near the edges the fit misses a point that is left out of it by about 2 meV, on average.", "The bands have a gap of 4.76 eV, against a gap of 3.70 eV in r²SCAN with spin–orbit coupling.", "Within 0.3 eV of their bottom, the conduction bands have minima at Γ (one valley).", "The sums count the calculated bands' states within 1.2 eV of the band edges, with BoltzTraP2's limit on the Fermi function's argument (fd._FD_XMAX) set to 60. For the second set, our script finds the mean squared velocity at each energy in bins of 0.005 meV, on up to eight randomly shifted k-meshes.", "BoltzTraP2 interpolated the bands from 520 k-points that symmetry leaves distinct, and misses further points near the edges by about 1 meV. The crystal's lattice planes lie up to 10.9 Å apart, so each k-point near a band edge was put on a line of 16 across the zone, at right angles to those planes. As a check, the sums were repeated with lines of half as many, and with a Fourier series that is smoother from one line to the next, each time with other random shifts. That changes the given tables of Seebeck coefficients and conductivities by 3% or less, with a coefficient's size taken as at least 86 μV/K and at most 500.", "A null Seebeck coefficient at one doping is where the Fermi level would lie over 0.5 eV beyond the gap, which wasn't calculated."]}, "run_times": {"this_property": ["r²SCAN+SOC single point with band energies, 6 runs (50 atoms, 18 k-points): from 51 s (bands at 4 k-points) to 2.7 min (bands at 20 k-points) on 16 vCPUs, summing to 10 min.", "Gaussian-process model of a hybrid's correction to the bands, 3 runs: 1 to 2 s each on 4 vCPUs (AMD EPYC), summing to 4 s.", "HSE06+SOC single point with band energies, 5 runs (50 atoms, 6 k-points, bands at 6 k-points, light settings): 3.8 to 7.8 min each on 32 vCPUs, summing to 26 min.", "r²SCAN+SOC single point with band energies, 11 runs (50 atoms, 18 k-points): from 2.5 min to 8.8 min (both of those: bands at 39 k-points) on 16 vCPUs (Intel Xeon), summing to 50 min.", "BoltzTraP2, band interpolation and Boltzmann transport, 3 runs (50 atoms, 39 bands): from 29 s (262 irreducible k-points) to 32 s (520 irreducible k-points) on 4 vCPUs (AMD EPYC), summing to 93 s.", "BoltzTraP2, band interpolation and search for valleys (50 atoms, 39 bands, 101 irreducible k-points): 3 s on 4 vCPUs (AMD EPYC).", "Together these used 30 vCPU-hours."]}}